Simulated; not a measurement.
{"formula": "Li2ZnSnSe4", "space_group": "Pc", "property": "the gap in a hybrid whose share of exact exchange follows the crystal's screening", "method": {"name": "a dielectric-dependent hybrid, starting from the crystal as relaxed in r²SCAN", "program": "dft", "run_in": "DD-r²SCANH with spin–orbit coupling", "in_general": "DD-r²SCANH is r²SCAN with a share 1/ε∞ of exact exchange at every range. Elements beyond Ni bring spin–orbit coupling, except beside some lanthanides. Zero-point motion, narrowing wide gaps by up to 1 eV, is omitted. Allowing for both, over 39 solids (Riemelmoser et al., 2026, Nat. Commun. 17, 8323) its mean error was 0.1 eV for gaps under 4.5 eV and 0.4 above. HSE06 rivals it only below 2 eV. The DFT code gives the permittivity and the levels, and our own scripts find the band edges among them.", "caveats": ["This hybrid has no fitted number, but its authors chose r²SCAN as its base by agreement with measured band gaps, and this crystal may have been among those compared."]}, "notes": ["The DFT code calculated the crystal as relaxed in r²SCAN, with no atom moved, in the dielectric-dependent hybrid DD-r²SCANH, which here is r²SCAN with 18.6% exact exchange at every range."], "values": {"band_gap_by_DD-r²SCANH_in_eV": 2.99, "excess_of_the_least_direct_gap_over_the_band_gap_by_DD-r²SCANH_in_eV": 0, "electronic_permittivity_by_r²SCAN": 5.39}, "structure": {"cell": {"a": 6.732, "b": 7.068, "c": 10.738, "beta": 128.78}, "sites": [["Li", "2a", 0, 0.1598, 0], ["Li", "2a", 0.2534, 0.335, 0.755], ["Zn", "2a", 0.7475, 0.3249, 0.2509], ["Sn", "2a", 0.4995, 0.1729, 0.5028], ["Se", "2a", 0.1166, 0.1822, 0.4982], ["Se", "2a", 0.382, 0.3277, 0.2515], ["Se", "2a", 0.6275, 0.1673, 0.0086], ["Se", "2a", 0.8689, 0.3455, 0.7507]], "relaxed_in": "r²SCAN", "starting_structure": "a measured one from the Crystallography Open Database"}, "notes_on_the_results": {"notes": ["That share is the inverse of the electronic permittivity, which by perturbation theory in r²SCAN is 5.39, the mean of the principal values 5.21, 5.48 and 5.48.", "Band gap in DD-r²SCANH, with spin–orbit coupling: 2.99 eV, direct, at Γ. Without the coupling the band gap is 3.11 eV. The change that the coupling makes was found on a coarser k-mesh."]}, "run_times": {"this_calculation": ["r²SCAN DFPT permittivity and Born charges with their ground state (16 atoms, 36 k-points, further k-points of its own for the field's response): 67 s on 16 vCPUs (AMD EPYC).", "r²SCAN-based global hybrid single point with band energies, 2 runs (16 atoms, bands at 7 k-points): 87 s (12 k-points) and 4.9 min (36 k-points) on 16 vCPUs (AMD EPYC).", "r²SCAN+SOC single point with band energies (16 atoms, 3×3×3 k-mesh, with a search for the band edges over many further k-points): 32 s on 16 vCPUs (AMD EPYC).", "r²SCAN-based global hybrid+SOC single point (16 atoms, 12 k-points): 7.6 min on 16 vCPUs (AMD EPYC).", "Together these used 4.2 vCPU-hours."]}}